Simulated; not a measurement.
{"title": "A matched pair for the selective deposition of Ru: Ru(EtCp)(dmpd), with AcOH as the inhibitor, on Ru(0001) and on SiOCH", "precursor": "Ru(EtCp)(dmpd) [(2,4-dimethylpentadienyl)(ethylcyclopentadienyl)ruthenium]", "inhibitor": "AcOH [acetic acid]", "co-reactant": "H₂ [hydrogen]", "series": ["Selective deposition: each precursor, after AcOH [acetic acid], on two surfaces. The first is bare Ru(0001), and the second is methylated amorphous SiO₂ (a model of SiOCH), with 2.8 Si–CH₃ and 1.4 OH per nm²", "Selective deposition: Ru(EtCp)(dmpd) [(2,4-dimethylpentadienyl)(ethylcyclopentadienyl)ruthenium], after each inhibitor, on two surfaces. The first is bare Ru(0001), and the second is methylated amorphous SiO₂ (a model of SiOCH), with 2.8 Si–CH₃ and 1.4 OH per nm²"], "method": "Plane-wave PAW DFT, on periodic slabs. Learned potentials quenched any glass and proposed the poses and paths, and r²SCAN+rVV10 refined the lowest, so it gives the structures, bond lengths and charges. The other functionals' energies are single points on those structures, with hybrids only where the slab has a gap. A lower pose or path may exist, and only a few sorts of first reaction were searched. On a layer those were up to three sorts at what is left of the surface, and one attack on the inhibitor.", "known_errors": "Such calculations failed our test of whether they predict a measured selectivity. A kinetic rule, which we fixed beforehand, turned their energies into a call of growth on one surface, on the other, or with no selectivity. It was right for 22 of 50 published cases (44%), where always saying “no selectivity” is right for 25. Of the 25 selective cases it got 6 and had 3 backwards, and it called 9 of the other 25 selective. Where all the functionals agreed it was right for 19 of 38. On 24 further cases it got 11, as does that same guess. This tests the slabs, the energies and that rule together, and says nothing of any one energy's accuracy. The simpler comparisons of rates that are given here weren't tested themselves, and neither they nor the methods' agreement should be read as a forecast of whether or where a film grows. Each surface is one small, ideal patch, which is taken to stay as it is. A rate is that of the most reactive site that was found, however scarce, so a face with few such sites can seem as reactive as one with many. Steps, grain boundaries, dirt, later reactions, the precursor's decomposition in the gas and the growth of nuclei are left out, so a ratio of first steps' rates isn't a film's selectivity. This method's transition states missed our check against measurements: r²SCAN+rVV10 put 18 of 19, mostly of small molecules on silicon and metals, lower against the gas than experiments do, and was off by 0.38 eV on average (76% of their mean size, or 3.7 decades in a rate at 250 °C), and rev-vdW-DF2 by 0.30 eV (59%). A second check judged r²SCAN+rVV10's mean errors by pass marks that we fixed beforehand. Its measurements are mostly of small molecules, and its desorptions mostly of weakly bound ones, near 200 K. The 55 free-energy barriers to desorption from metals were 22% off, mostly too high, which passes, but is no better than guessing one value for all (rev-vdW-DF2 was 30% off, mostly too low, and misses). Without Au and Ag r²SCAN+rVV10's error is 32%, which would miss. The 31 on bare oxides and graphite were 18% off, which passes (rev-vdW-DF2 was 29% off, and misses). The 20 prefactors of desorption were 1.5 decades off, mostly too high, which only just passes, but is no better than guessing one value for all. The 16 free-energy barriers to a first reaction on metals were 26% off, mostly too low, which misses (rev-vdW-DF2 was 26% off, mostly too low, and misses). The 14 free-energy barriers to a layer's decomposition on metals were 51% off, mostly too high, which misses, and is no better than guessing one value for all (rev-vdW-DF2 was 50% off, and misses). The worst was four times too high, in a perfect layer that left its fragments no free site, and 3 more layers gave no value. The 10 chances that a precursor reacts at a collision were 4.2 decades off, too high in 8, which misses, and is no better than guessing one value for all (rev-vdW-DF2 was 4.0 decades off, too high in 8, and misses). About half of those references are our estimates from the dose that saturates a face, whereas the calculation is for its best site. The 12 chances that H₂ or CH₄ reacts at a collision with a metal were 1.6 decades off, too high in 12, which passes (rev-vdW-DF2 was 1.0 decades off, too high in 10, and passes). The 43 full layers' densities were 27% off, which misses. On metals the outcome was right for 42 of 43 molecules that react on heating, and 18 of 27 that leave whole, which misses. Another 5 of its slowest cases hadn't ended. No rate was checked for a precursor of Mo, Ru or Hf, on a native oxide, or for any precursor on a layer. The SiOCH slab may not be in its lowest form. ", "definitions": "Energies are electronic ones, in eV, with no zero-point term. A binding energy, a top and a reaction energy count from the surface and the molecule apart, and are negative where they lie lower. A reaction's top is its highest saddle, or what stands in for one, and its products may lie higher still. Its barrier is that top above the whole molecule's bound state, as it's given. No barrier was searched between that state and the gas or a path's start, so the desorption barrier is taken as the binding's size. A reaction's values are those of the site where its path was followed, and its product may lie lower at another. A table of the fastest reaction's rates takes each method's own fastest at each temperature. But on a layer each reaction's way in from the gas was followed too, and gives the top where it's the harder step. A layer's loss counts from the intact layer, with any co-reactant apart. It's that of one of the better-held molecules, so a weaker one may go sooner, and the last ones later. A method that has no value for it is given r²SCAN+rVV10's in the fates. Those and the uptakes are a freshly dosed layer's, before any co-reactant. A star marks what is bound to the surface, and ·H a molecule or ligand that has taken up a hydrogen.", "rates": {"about": "Rates are by transition-state theory, from each named method's energies on r²SCAN+rVV10's structures, with a value for each temperature. The spread is the range of the methods' logarithms. rev-vdW-DF2 and optB88-vdW are close kin, so their agreement shows little. Gases are ideal, with their translation, rigid rotation, symmetry number and spin. Calculated vibrations are r²SCAN+rVV10's harmonic ones, of the whole molecule and of the surface's light atoms that it engages. A small imaginary one counts as real, and any under 50 cm⁻¹ is raised to that. Estimated vibrations come from a rule of ours, which turns a gas's rigid motions into soft vibrations and is fitted to calculated ones, so their prefactors are only typical ones. On 919 calculated states, most of them outside that fit, it misses the free energy's thermal part by 12% on average (about 13-fold in a rate at 280 °C), and by far more with bulky ligands, so it's shifted to match a like calculated state where there is one. For a bulky precursor that is bonded or reacting on an insulator's layer, that shift instead comes from fits of ours to how tightly its structure is held, made on about 4,000 calculated states. With each face left out in turn, they miss those states' thermal part by 5% on average (about threefold in a rate at 250 °C). They're less sure in the most crowded states, and at a top that is no saddle. On a conductor's layer the same fits are used, and are less sure, since they were made on insulators. They're corrected there by half of their mean miss on the clean face, for that precursor or else for others. Every site is taken to cover 0.2 nm², to match the calculated one, to ignore its neighbours and to trap each molecule that strikes it while it's empty. Desorption follows from that by detailed balance. “At once” marks a constant over kT/h, about 10¹³ s⁻¹, where this theory fails and no spread is given. A reaction's rate is how fast an unreacted site is converted for good, if that were its only reaction. A product can fall back until its by-product leaves, or until a further step uses it up, which is assumed to take a second. Only the time that a site spends unreacted is counted, so a rate can exceed that step's. A layer's group that leaves as a molecule counts as lost only once it's in the gas. An H atom that splits off an arriving molecule on a metal is assumed not to return. The rate includes the wait for a molecule, so it can't exceed the collisions, and methods that all reach that limit may still differ on the barrier. Tunnelling, other conformers and a weakly bound molecule's free gliding are left out, so the spread isn't the whole error. These are single steps on an ideal face, and not rates of growth.", "celsius": [150, 250, 350], "pressures_Pa": {"precursor": 10, "inhibitor": 100, "co-reactant": 100}}, "surfaces": {"Ru(0001)": {"is": "bare Ru(0001)", "work_function_eV": {"r²SCAN+rVV10": 5.15}}, "SiOCH": {"is": "methylated amorphous SiO₂ (a model of SiOCH), with 2.8 Si–CH₃ and 1.4 OH per nm²", "note": "This is one patch of 1.5 nm² of one glass, whose sites differ from each other and from other patches'. It has strained small rings, and hollows about 5 Å deep. Its methyls are all on top, where a real low-k film also has them inside, and often pores.", "slab's_band_edges_from_the_vacuum_eV": {"r²SCAN+rVV10": {"highest_filled": -7.73, "lowest_empty": -1.43}, "HSE06-D3(BJ)": {"highest_filled": -8.57, "lowest_empty": -1.24}}}}, "precursor_on_the_clean_surfaces": {"Ru(0001)": {"cell": "1.01 nm², 64 atoms before the gas, 3×3 k-points and 510 eV", "doubts": ["Some of these results are doubtful; see the notes after them."], "whole_molecule": {"shortest_distances_Å": {"its Ru to the face's Ru": 2.6, "its C to the face's Ru": 2.1}, "its_most_stretched_bond": "Ru–C, by 100%", "bader_charge_of_the_bound_molecule_e": -0.73, "binding_energy_eV": {"r²SCAN+rVV10": -3.23, "rev-vdW-DF2": -2.71, "optB88-vdW": -2.52, "spread": "0.71 eV (22%)"}, "vibrations": "calculated", "desorption": {"log10_prefactor_per_second_at_250_C": 19.5, "log10_rate_constant_per_second": {"r²SCAN+rVV10": [-21.1, -13.4, -8.1], "rev-vdW-DF2": [-14.9, -8.3, -3.9], "optB88-vdW": [-12.7, -6.5, -2.3], "spread": [8.4, 6.9, 5.8]}}}, "fastest_reaction_by_r²SCAN+rVV10_at_250_C": {"equation": "Ru(EtCp)(dmpd) → C₁₄H₁₉Ru* + H*, by C–H scission", "doubts": ["Its top is the highest structure on the lowest way through all that DFT's search calculated, and may be no true saddle.", "Some of these results are doubtful; see the notes after them."], "sort": "scission of one of its C–H bonds", "lengths_at_its_top_Å": {"C–H, parting": 1.54}, "bader_charge_of_the_gas's_atoms_at_its_end_e": -1.09, "reaction_energy_eV": {"r²SCAN+rVV10": -3.53, "rev-vdW-DF2": -2.98, "optB88-vdW": -2.74, "spread": "0.79 eV (22%)"}, "vibrations": "calculated", "log10_prefactor_per_second_at_250_C": 13.0, "notes_on_the_results": {"doubts": ["An approximate top stands in for its transition state, so its rate is rough."]}}, "notes_on_the_results": {"doubts": ["The bound molecule comes within 2.5 Å of its periodic image, so its energy includes that contact.", "The bound molecule has a bond far longer than in the gas (Ru–C, by 100%), so it's only loosely called whole. Its binding, and the barriers that count from it, are those of a molecule that has already opened or partly come apart."]}}}, "inhibitor_on_the_clean_surfaces": {"Ru(0001)": {"cell": "1.01 nm², 64 atoms before the gas, 3×3 k-points and 540 eV", "whole_molecule": {"shortest_distances_Å": {"its O to the face's Ru": 2.15}, "its_most_stretched_bond": "O–H, by 4%", "bader_charge_of_the_bound_molecule_e": -0.04, "binding_energy_eV": {"r²SCAN+rVV10": -1.11, "rev-vdW-DF2": -0.92, "optB88-vdW": -0.95, "spread": "0.19 eV (17%)"}, "vibrations": "calculated", "desorption": {"log10_prefactor_per_second_at_250_C": 16.7, "log10_rate_constant_per_second": {"r²SCAN+rVV10": [4.2, 6.6, 8.2], "rev-vdW-DF2": [6.4, 8.4, 9.7], "optB88-vdW": [6.1, 8.1, 9.5], "spread": [2.2, 1.8, 1.5]}}}, "fastest_reaction_by_r²SCAN+rVV10_at_250_C": {"equation": "AcOH → OAc* + H*, by O–H scission", "doubts": ["Some of these results are doubtful; see the notes after them."], "sort": "scission of its O–H bond", "lengths_at_its_top_Å": {"O–H, parting": 1.25}, "bader_charge_of_the_gas's_atoms_at_its_end_e": -0.89, "vibrations": "calculated and estimated", "log10_prefactor_per_second_at_250_C": 12.8, "notes_on_the_results": {"doubts": ["Its reaction energy is that of a lower form of the product, to which no way was calculated."]}}, "other_reactions": [{"equation": "AcOH → C₂H₃O₂* + H*, by C–H scission", "doubts": ["Some of these results are doubtful; see the notes after them."], "notes_on_the_results": {"doubts": ["Its reaction energy is that of a lower form of the product, to which no way was calculated."]}}]}, "SiOCH": {"doubts": ["Some of these results are doubtful; see the notes after them."], "whole_molecule": {"shortest_distances_Å": {"its O to the face's H": 1.76, "its H to the face's O": 1.98}, "bader_charge_of_the_bound_molecule_e": 0.01, "binding_energy_eV": {"r²SCAN+rVV10": -0.85, "rev-vdW-DF2": -0.79, "optB88-vdW": -0.95, "HSE06-D3(BJ)": -0.86, "ωB97M-V": -0.85, "spread": "0.16 eV (19%)"}, "vibrations": "calculated", "desorption": {"log10_prefactor_per_second_at_250_C": 17.1, "log10_rate_constant_per_second": {"r²SCAN+rVV10": [8.2, 9.9, 11.1], "rev-vdW-DF2": [8.9, 10.5, 11.5], "optB88-vdW": [7.0, 8.9, 10.2], "HSE06-D3(BJ)": [8.1, 9.9, 11.0], "ωB97M-V": [8.2, 9.9, 11.1], "spread": [1.9, 1.6, 1.3]}}}, "fastest_reaction_by_r²SCAN+rVV10_at_250_C": {"equation": "OH* + AcOH → OAc* + H₂O", "sort": "condensation of its O–H with the face's O–H group", "lengths_at_its_top_Å": {"O–H, parting": 1.18, "Si–O, parting": 1.8, "H–O, forming": 1.21, "Si–O, forming": 1.83}, "reaction_energy_with_the_by_product_in_the_gas_eV": {"r²SCAN+rVV10": 0.08, "rev-vdW-DF2": 0.09, "optB88-vdW": 0.02, "HSE06-D3(BJ)": 0.06, "ωB97M-V": 0.04, "spread": "0.07 eV"}, "desorption_barrier_of_the_by_product_eV": {"r²SCAN+rVV10": 0.4, "rev-vdW-DF2": 0.36, "optB88-vdW": 0.4, "HSE06-D3(BJ)": 0.39, "ωB97M-V": 0.37, "spread": "0.04 eV (10%)"}, "vibrations": "calculated", "log10_prefactor_per_second_at_250_C": 11.6}, "other_reactions": [{"equation": "AcOH → OAc* + H*, by O–H scission, opening one of the face's Si–O bonds", "notes_on_the_results": {"doubts": ["At 250 °C its product mostly falls back."]}}], "notes_on_the_results": {"doubts": ["The search for poses also met a reacted state (AcOH → C₂H₄O₂(CH₃)*, with what it took from the face in brackets) at about -1.0 eV in r²SCAN+rVV10, below the bound molecule and every product on the surface that is given. No path to it is given, so the molecule may be held more firmly than these values and rates suggest."]}}}, "inhibitor_layers": {"Ru(0001)": {"form": "a layer of C₂H₃O₂ from AcOH, held by O–Ru bonds (AcOH → C₂H₃O₂* + ½ H₂)", "molecules_in_the_cell": 12, "molecules_per_nm2": 7.6, "height_Å": 4.6, "bonds_to_the_face": {"O–Ru": {"for_each_molecule": 2.0, "mean_Å": 2.08}}, "share_of_the_face_hidden_from_above": 0.99, "widest_opening_from_above_Å": 0.4, "widest_opening_with_one_missing_Å": 2.1, "energy_of_adding_the_first_eV": {"r²SCAN+rVV10": -1.55, "rev-vdW-DF2": -1.35, "optB88-vdW": -1.44, "spread": "0.20 eV (13%)"}, "loss_by_heat": {"equation": "C₂H₃O₂* → C₂H₃O* + O*", "doubts": ["An acid's layer on a metal may also decompose by C–H scission, which wasn't searched, and so may go far sooner than this.", "Some of these results are doubtful; see the notes after them."], "reaction_energy_eV": {"r²SCAN+rVV10": 2.07, "rev-vdW-DF2": 2.01, "optB88-vdW": 2.04, "spread": "0.06 eV (3%)"}, "vibrations": "calculated and estimated", "log10_rate_of_crossing_its_top_per_molecule_per_second": {"r²SCAN+rVV10": [-19.1, -12.9, -8.7], "rev-vdW-DF2": [-18.3, -12.3, -8.2], "optB88-vdW": [-19.3, -13.0, -8.8], "spread": [1.0, 0.7, 0.6]}, "notes_on_the_results": {"doubts": ["By r²SCAN+rVV10 at 250 °C its product mostly falls back, so its rate of crossing is an upper limit on its decomposing by this path.", "In C₂H₃O₂* → C₂H₃O* + O* nothing was followed to the gas. Its products lie where the path ended, which may be far above their lowest places. So the molecule may decompose nearly as fast as it crosses that top."]}}, "loss_by_H₂": {"equation": "C₂H₃O₂* + H₂ → AcOH + H*", "doubts": ["Some of these results are doubtful; see the notes after them."], "reaction_energy_with_the_by_product_in_the_gas_eV": {"r²SCAN+rVV10": 1.78, "rev-vdW-DF2": 1.55, "optB88-vdW": 1.76, "spread": "0.23 eV (13%)"}, "vibrations": "calculated", "notes_on_the_results": {"doubts": ["This is of H₂'s binding. The face has rearranged under the bound molecule, in that 1 of its Ru–O bonds parted. The binding includes that, and no barrier to it was searched for."]}}}, "SiOCH": {"form": "a layer of C₂H₃O₂ from AcOH, held by O–Si bonds, in place of some of the face's OH (AcOH + OH* → C₂H₃O₂* + H₂O)", "doubts": ["Some of these results are doubtful; see the notes after them."], "molecules_in_the_cell": 1, "molecules_per_nm2": 0.7, "height_Å": 2.2, "bonds_to_the_face": {"O–Si": {"for_each_molecule": 1.0, "mean_Å": 1.66}}, "share_of_the_face_hidden_from_above": 0.12, "widest_opening_from_above_Å": 12.2, "face's_protons_left_in_the_cell": {"O–H": 1}, "energy_of_adding_the_first_eV": {"r²SCAN+rVV10": 0.01, "rev-vdW-DF2": 0.06, "optB88-vdW": -0.03, "HSE06-D3(BJ)": 0.01, "ωB97M-V": -0.04, "spread": "0.10 eV"}, "loss_by_H₂": {"equation": "C₂H₃O₂* + H₂ → AcOH + H*", "reaction_energy_with_the_by_product_in_the_gas_eV": {"r²SCAN+rVV10": 1.08, "rev-vdW-DF2": 0.92, "optB88-vdW": 1.07, "HSE06-D3(BJ)": 0.93, "ωB97M-V": 1.06, "spread": "0.16 eV (15%)"}, "vibrations": "calculated"}, "notes_on_the_results": {"doubts": ["The layer that we call full hides 12% of the face, not counting the face's own groups, and has an opening 12.2 Å wide. Molecules in another form might fill that."]}}}, "precursor_on_a_full_layer": {"Ru(0001)": {"cell": "1.57 nm², with 184 atoms in the slab and its layer, 2×2 k-points and a cutoff of 540 eV", "whole_molecule": {"shortest_distances_Å": {"its H to an inhibitor's H": 2.08}, "height_of_its_Ru_above_the_undisturbed_layer's_highest_heavy_atom_Å": 3.7, "bader_charge_of_the_bound_molecule_e": 0.01, "binding_energy_eV": {"r²SCAN+rVV10": -0.52, "rev-vdW-DF2": -0.41, "optB88-vdW": -0.64, "spread": "0.23 eV (44%)"}, "vibrations": "estimated", "desorption": {"log10_rate_constant_per_second": {"r²SCAN+rVV10": ["at once", "at once", "at once"], "rev-vdW-DF2": ["at once", "at once", "at once"], "optB88-vdW": [12.6, "at once", "at once"]}}}}, "SiOCH": {"not_searched": ["The clean face's reaction O–H* + Ru(EtCp)(dmpd) → O–Ru(dmpd)* + EtCpH wasn't searched here."], "whole_molecule": {"shortest_distances_Å": {"its H to the face's O": 2.45}, "height_of_its_Ru_above_the_undisturbed_layer's_highest_heavy_atom_Å": 1.4, "bader_charge_of_the_bound_molecule_e": 0.0, "binding_energy_eV": {"r²SCAN+rVV10": -0.67, "rev-vdW-DF2": -0.62, "optB88-vdW": -0.9, "HSE06-D3(BJ)": -0.79, "ωB97M-V": -0.77, "spread": "0.28 eV (42%)"}, "vibrations": "estimated", "desorption": {"log10_rate_constant_per_second": {"r²SCAN+rVV10": [12.2, "at once", "at once"], "rev-vdW-DF2": [12.8, "at once", "at once"], "optB88-vdW": [9.5, 11.3, 12.5], "HSE06-D3(BJ)": [10.9, 12.4, "at once"], "ωB97M-V": [11.0, 12.6, "at once"], "spread": [3.3, null, null]}}}}}, "precursor_on_a_layer_with_one_molecule_missing": {"Ru(0001)": {"cell": "1.57 nm², with 177 atoms in the slab and its layer, 2×2 k-points and a cutoff of 540 eV", "whole_molecule": {"shortest_distances_Å": {"its C to an inhibitor's H": 2.48}, "height_of_its_Ru_above_the_undisturbed_layer's_highest_heavy_atom_Å": 3.2, "bader_charge_of_the_bound_molecule_e": 0.02, "binding_energy_eV": {"r²SCAN+rVV10": -0.58, "rev-vdW-DF2": -0.46, "optB88-vdW": -0.72, "spread": "0.26 eV (45%)"}, "vibrations": "estimated", "desorption": {"log10_rate_constant_per_second": {"r²SCAN+rVV10": ["at once", "at once", "at once"], "rev-vdW-DF2": ["at once", "at once", "at once"], "optB88-vdW": [11.7, "at once", "at once"]}}}, "fastest_reaction_by_r²SCAN+rVV10_at_250_C": {"equation": "Ru(EtCp)(dmpd) → C₁₄H₁₉Ru* + H*, by C–H scission", "doubts": ["Some of these results are doubtful; see the notes after them."], "sort": "scission of one of its C–H bonds", "lengths_at_its_top_Å": {"C–H, parting": 1.95}, "reaction_energy_eV": {"r²SCAN+rVV10": 0.44, "rev-vdW-DF2": 0.72, "optB88-vdW": 0.46, "spread": "0.28 eV (64%)"}, "vibrations": "estimated", "log10_prefactor_per_second_at_250_C": 12.6, "notes_on_the_results": {"doubts": ["By r²SCAN+rVV10 at 250 °C its H could return within a second, so its rate holds only if that H is carried off.", "Its product has a RuC₁₄H₁₉ with no bond to the face or the layer. Whether that would stay wasn't calculated."]}}}, "SiOCH": "The cell holds one molecule, so this is the clean surface."}, "comparison": {"about": "These are calculated steps on ideal slabs, and no forecast of whether or where a film grows, even where the methods agree. A rule that we built on such steps called 22 of 50 published cases of selective deposition rightly (44%), where always saying “no selectivity” gets 25. What follows comes from the same states as the rates above. The precursor's uptake is how often an empty site gains it for at least a second. Where the bound molecule stays that long, every collision is assumed to count, less any that a calculated saddle before that state turns back. Otherwise it's the collisions times the chance of its likeliest reaction that leaves its central atom there. It has a range where a product can fall back or carry that atom off, or where the whole molecule, if it ignored its neighbours, would fill most sites but leaves within a second, as the further step that uses that state up takes a second or no time. Where r²SCAN+rVV10 has a by-product leave within that second, its calculated exit is the further step, and gives no range. By our own criterion the inhibitor stays where a lone molecule takes the layer's form within 100 s at 100 Pa, and then can't return to the gas within a second. A form that loses an H to a metal, or an acidic one to a bare metallic nitride's N or a metal's adsorbed O (whose hop to the metal is assumed), stays instead unless it's over 0.2 eV uphill in free energy, with that H adsorbed or gone as H₂ at 0.1 Pa, and always where we lack the H's energy. The layer is then taken to be complete, unless heat removes one of its molecules, or takes one over the top of a scission on a metal (other than a β hydrogen's), within a second, which may only thin it, and the precursor then has no rate. Nor has it where a form that wouldn't last crosses such a top, or loses one of two fragments other than H, sooner than it returns to the gas. Otherwise, where no form stays the surface is taken to be clean, though a few molecules may still break there, and where only another form does, whose layer wasn't calculated, the precursor has no rate. A layer is full by our own cut-off on what a further molecule gains, and a missing molecule's site is as it was before the inhibitor came. Further bonds, cross-links and reactions of a molecule's leftover ligands are left out, and only a few sorts of loss were searched. A form that has given off a by-product is assumed not to return, though on a hydroxylated oxide it might, by taking a neighbouring OH's proton.", "the_inhibitor's_fate": {"Ru(0001)": {"note": "These leave out a possible way of decomposing, which wasn't searched.", "r²SCAN+rVV10": ["stays", "stays", "stays"], "rev-vdW-DF2": ["stays", "stays", "stays"], "optB88-vdW": ["stays", "stays", "stays"]}, "SiOCH": {"note": "These leave out its decomposition, which has no calculated rate.", "r²SCAN+rVV10": ["stays", "stays", "stays"], "rev-vdW-DF2": ["stays", "stays", "stays"], "optB88-vdW": ["stays", "stays", "stays"], "HSE06-D3(BJ)": ["stays", "stays", "stays"], "ωB97M-V": ["stays", "stays", "stays"]}}, "log10_of_the_precursor's_uptake_on_Ru(0001)_over_that_on_SiOCH": {"without the inhibitor": {"r²SCAN+rVV10": ["11.2 to 12.7", 11.0, 9.5], "rev-vdW-DF2": ["11.8 to 13.3", 10.9, 9.7], "optB88-vdW": ["7.4 to 8.9", 7.7, 6.8], "spread": [4.4, 3.3, 2.9]}}, "at_250_C": {"the inhibitor": "By r²SCAN+rVV10, on Ru(0001) the inhibitor stays, and on SiOCH it stays. On Ru(0001) the layer may decompose far sooner than calculated, by a scission that wasn't searched. On SiOCH the layer that we call full hides only 12% of the face, not counting any groups of the face's own. On SiOCH no rate is given for the layer's loss by heat. The film's own surface is like Ru(0001), so in this model further doses of the inhibitor would fare on the film as they do there.", "without the inhibitor": "By r²SCAN+rVV10, on Ru(0001) the precursor binds by 3.2 eV and stays, and is assumed to be taken up at every collision, which is an upper limit, as any barrier on its way in is left out. On Ru(0001) its bound state already has a bond far longer than in the gas, and so is partly reacted. On SiOCH the precursor is taken up by reacting (O–H* + Ru(EtCp)(dmpd) → O–Ru(EtCp)* + Hdmpd), at about 10^-7 s⁻¹. On SiOCH that reaction may have an easier way than the one that is given, so the rate may be too low. Its calculated uptake is at least tenfold faster on Ru(0001) by all 3 methods."}}, "run_times": {"about": "Measured hours of all the calculations that this pair draws on, most of which other records share. A card is a GPU.", "programs": ["dft", "dft", "PET-MAD-S 1.6.0", "dft-python", "simple-dftd3 1.7"], "r²SCAN+rVV10": {"core_hours": 1874.48, "card_hours": 0.87}, "rev-vdW-DF2": {"core_hours": 221.55}, "optB88-vdW": {"core_hours": 277.94}, "HSE06-D3(BJ)": {"core_hours": 2.66, "card_hours": 0.18}, "ωB97M-V": {"core_hours": 42.89, "card_hours": 0.31}, "searches, and other runs": {"core_hours": 767.68, "card_hours": 0.3}}}